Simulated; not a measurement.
{"formula": "Pd6CuAg2", "space_group": "C2/m", "property": "optical response and colour of a metal", "method": {"name": "r²SCAN", "program": "dft", "known_error": "In our tests on 21 metals, its reflectance near 633 nm missed the measured one by 4 percentage points in the median, but by 19 to 28 in copper, TiN and AuAl₂, and in an earlier test by 38 in VN."}, "notes": ["The spectrum is that of independent particles, without local fields or spin–orbit coupling. The free electrons' damping isn't calculated, but taken as 0.1 eV. The transitions between bands are smeared by 0.1 eV, and their lifetimes, which would smooth peaks and dips, are left out.", "A reflectance is a flat surface's at normal incidence, and the colour is that of its mirror reflection in daylight. They and ε are means over polarisations. The film is free-standing and has that mean ε, and the sunlight is AM1.5G. The sphere is far smaller than the wavelength, and a value for a range is a mean over photon energy.", "r²SCAN puts the filled d bands of Ag too high, so any transitions from them begin too low, in a true metal by some tenths of an eV.", "The lowest plasmon is taken as the first energy at which ε₁ rises through zero with an ε₂ under 2, or under 5 if that zero is sharp."], "values": {"unscreened_plasma_energy_of_free_electrons_eV": 4.06, "least_unscreened_plasma_energy_over_polarisations_eV": 3.37, "polarisation_of_plasmon_and_onset": "in the direction in which the crystal conducts best", "lowest_plasmon_eV": null, "interband_onset_eV": null, "reflectance_percent": {"450 nm": 57, "550 nm": 62, "633 nm": 65, "650 nm": 66}, "permittivity_at_633_nm": {"ε1": -10, "ε2": 19}, "interband_ε2": {"0.5 eV": 76, "0.75 eV": 67, "1 eV": 49, "1.25 eV": 35, "1.5 eV": 28, "2 eV": 18, "3 eV": 11, "5 eV": 5.1}, "plasmonic_quality_−ε1/ε2_at_633_nm": 0.56, "colour_CIELAB": {"L*": 83, "a*": 1, "b*": 4, "C*": 4}, "sunlight_absorbed_by_an_opaque_piece_percent": 33, "daylight_through_a_10_nm_film_percent": 25, "width_of_hyperbolic_range_eV": 0.0, "absorption_of_a_small_sphere_in_water_um2_per_um3": {"400 to 700 nm": 18, "700 to 1350 nm": 4.0}, "mean_interband_ε2_from_800_to_2500_nm": 50}, "structure": {"cell": {"a": 8.831, "b": 3.901, "c": 8.359, "beta": 109.62}, "sites": [["Pd", "4i", 0.0081, 0, 0.6798], ["Pd", "4i", 0.326, 0, 0.1059], ["Pd", "4i", 0.3455, 0, 0.789], ["Cu", "2a", 0, 0, 0], ["Ag", "4i", 0.3321, 0, 0.4436]], "relaxed_in": "r²SCAN", "starting_structure": "a calculated one from the Alexandria database"}, "ground_state": {"method": "r²SCAN", "program": "dft", "energy_above_hull_meV_per_atom": 16, "magnetic_order": "none"}, "notes_on_the_results": {"notes": ["The free electrons' plasma energy is 4.06 eV (4.5 perpendicular to the ab plane, 4.2 along b and 3.4 along a). The plasmon is given for light polarised in the direction in which the crystal conducts best. That polarisation's ε₁ first rises through zero at 7.27 eV, but with an ε₂ of 2.0 that is too damped to count as a plasmon. With such a loss a zero counts only if its width is under a fifth of its energy, and this one's width is 3.20 eV. That polarisation has no plasmon up to 24 eV.", "For light polarised in the direction in which the crystal conducts best, the ε₂ of the transitions between bands is already over 1 at 0.3 eV, the lowest energy that is looked at, so no onset is given.", "At 633 nm, depending on the polarisation, the reflectance runs from 64 to 68%, a contrast of 4 points.", "The absorption of a small sphere of it in water has no strong, clear peak between 0.5 and 5 eV, but rises to 100 μm² per μm³ by 5 eV. The sphere's plasmon needs ε₁ near −3.5 and a small ε₂.", "From 7.21 eV to 7.28 eV, ε₁ is negative for one polarisation and positive for another. But to count as hyperbolic it has to be larger in size than ε₂ in both, and no such range is 0.05 eV wide. Within that stretch it comes nearest at 7.25 eV, where ε is −0.05 + 2.0i at 46° from c and 0.05 + 2.2i at 27° from a."]}, "run_times": {"this_property": ["r²SCAN single point with independent-particle optics (9 atoms, 480 k-points, 240-point k-mesh for the optics, 156 bands, k·p interpolation between the k-points): 3.3 min on 4 vCPUs (AMD EPYC)."]}}